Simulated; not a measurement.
{"formula": "AgPdTe4", "space_group": "P2/m", "property": "electric field gradients and quadrupole couplings", "method": {"name": "r²SCAN+rVV10", "program": "our DFT code", "known_error": "In our tests on 74 crystals, 83 quadrupole couplings of various elements lay typically 10% from the measured ones, and within 25% four times in five, though small ones can be far off."}, "notes": ["The gradients are for atoms at rest. Vzz is the tensor's principal value of largest size. A coupling is the size of eQVzz/h, for the isotope's tabulated quadrupole moment Q (Stone, IAEA, INDC(NDS)-0833, 2021). A site's number counts its element's sites in the structure's order.", "Spin–orbit coupling is left out, which can move the gradients at and beside Te. In our tests it moved some heavy elements' by next to nothing, and Bi's in Bi₂Se₃ by over half.", "The gradient at Pd is what is left of large parts that cancel. In our repeats of gradients over 0.3 × 10²¹ V/m² that passed our other checks, our DFT code's and VASP's sizes differed by over a quarter at 3 of 36 sites of Pd and 12 of 55 of Pt."], "caution": "Some of these results are doubtful; see the notes after them.", "values": {"sites": {"Ag": {"Vzz_1e21_V_per_m2": -5.0, "asymmetry": 0.09}, "Pd": {"Vzz_1e21_V_per_m2": -3.23, "asymmetry": 0.35, "Vzz_axis": "towards a neighbouring Te", "isotope": "105Pd", "quadrupole_coupling_size_MHz": 51.6, "highest_NQR_line_MHz": 15.1}, "Te1": {"Vzz_1e21_V_per_m2": -28.8, "asymmetry": 0.46}, "Te2": {"Vzz_1e21_V_per_m2": -18.6, "asymmetry": 0.66}}}, "structure": {"cell": {"a": 5.097, "b": 4.085, "c": 7.369, "beta": 90.85}, "sites": [["Ag", "1a", 0, 0, 0], ["Pd", "1f", 0, 0.5, 0.5], ["Te", "2m", 0.2733, 0, 0.675], ["Te", "2n", 0.2882, 0.5, 0.2058]], "relaxed_in": "r²SCAN+rVV10", "starting_structure": "a calculated one from the Open Quantum Materials Database"}, "ground_state": {"method": "r²SCAN+rVV10", "program": "our DFT code", "energy_above_hull_meV_per_atom": 27, "magnetic_order": "none"}, "notes_on_the_results": {"notes": ["By Löwdin's projections, Pd's d orbitals hold 9.23 electrons, and dxy + dx²−y² − (dxz + dyz)/2 − dz² is +0.11, with z along the axis of Vzz. These counts move charge from anions to cations, so they compare only between sites with like neighbours, and to about 0.03 electron. A positive imbalance makes Vzz more positive, but uneven p orbitals, which aren't counted, often outweigh it.", "At Ag, Te1 and Te2, a coarser mesh of k-points may change the gradient by up to a quarter, or by 0.04 × 10²¹ V/m² where it is small."]}, "run_times": {"this_property": ["Our DFT code, r²SCAN+rVV10 single point with electric field gradients, 2 runs (6 atoms): 10 s (1,188 k-points) and 26 s (2,464 k-points) on 16 vCPUs (AMD EPYC).", "Our DFT code, r²SCAN+rVV10 single point (6 atoms, 560 k-points): 12 s on 16 vCPUs (AMD EPYC).", "Together these used 13 vCPU-minutes."]}}